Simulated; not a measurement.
{"formula": "NiB", "space_group": "Cmcm", "property": "electron–phonon coupling and superconductivity", "method": {"name": "Harmonic phonons and their coupling to the electrons by linear response in r²SCAN, without spin–orbit coupling, and then the isotropic Eliashberg equations, with an assumed μ* of 0.13, the conventional value (arXiv:cond-mat/9604124), which we take at the phonons' root mean square energy", "program": "dft", "known_error": "In our tests on 39 superconductors it gave 0.3 to 5.5 times the measured transition temperature, and typically 1.3 times, on 20 its λ was typically 1.5 times the value inferred from experiment, and a few metals that hardly superconduct, or don't, got transitions of up to 12 K."}, "notes": ["The mesh of phonons stands for a supercell 11 Å wide. The electrons' smearing of 0.4 eV, with which the phonons were calculated, can hide a weak charge-density wave. For the sums over the Fermi surface, the phonons and their coupling were interpolated onto a much denser mesh.", "A transition temperature of zero means that none was found down to 0.1 K."], "structure": {"cell": {"a": 2.917, "b": 7.308, "c": 2.964}, "sites": [["Ni", "4c", 0, 0.1467, 0.25], ["B", "4c", 0, 0.432, 0.25]], "relaxed_in": "r²SCAN", "starting_structure": "a measured one from the Crystallography Open Database"}, "values": {"electron_phonon_coupling_lambda": 0.23, "lambda_by_the_element_that_moves": {"Ni": 0.16, "B": 0.07}, "three_lowest_branches_share_of_lambda_percent": 36, "most_strongly_coupled_share_of_the_zone_that_gives_half_of_lambda_percent": 35, "superconducting_temperature_K": 0.0, "superconducting_temperature_at_other_mu_star_K": {"0.10": 0, "0.16": 0}, "superconducting_temperature_anisotropic_K": 0.0, "sommerfeld_coefficient_with_phonon_enhancement_mJ_per_K2_per_mol_of_formula_units": 1.5, "states_of_both_spins_at_fermi_level_per_eV_per_atom": 0.26, "plasma_energy_eV": 5.1, "root_mean_square_fermi_speed_1e6_m_per_s": 0.55, "coupling_weighted_logarithmic_mean_phonon_energy_meV": 32, "coupling_weighted_root_mean_square_phonon_energy_meV": 45, "lambda_times_mean_square_phonon_energy_meV2": 460, "phonon_energy_below_which_half_of_lambda_lies_meV": 29, "highest_phonon_energy_meV": 100}, "ground_state": {"method": "r²SCAN", "program": "dft", "energy_above_hull_meV_per_atom": 2, "magnetic_order": "none"}, "notes_on_the_results": {"notes": ["With an eighth of the points on the mesh for the Fermi surface, λ comes out 2% lower. The full mesh's density of states is within 3% of the converged one. The phonons' own mesh wasn't refined. At q = (0, 0, 0.5), q = (0, 1, 0.5) and q = (0.5, 0.5, 0) in the reciprocal axes of the cell that is given, where a distortion would double the primitive cell, the phonons are merely interpolated, so an instability there could be missed."]}, "run_times": {"this_property": ["r²SCAN single point (4 atoms, 288 k-points): 5 s on 4 vCPUs (AMD EPYC).", "r²SCAN relaxation (4 atoms, 1,200 k-points, 5 steps): 12 s on 4 vCPUs (AMD EPYC).", "r²SCAN relaxation (4 atoms, 6,600 k-points, 7 steps): 14 s on 16 vCPUs (AMD EPYC).", "r²SCAN DFPT electron–phonon coupling with its ground state, Boltzmann resistivity and Eliashberg equations (4 atoms, 972 k-points, 36-point q-mesh, 18,432-point fine k- and q-mesh): 31 min on 16 vCPUs (AMD EPYC).", "Together these used 8.4 vCPU-hours."]}}